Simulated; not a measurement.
{"formula": "Ca2MoO5", "space_group": "C2", "property": "band gap under pressure", "method": {"name": "r²SCAN, from cells of slightly less and more volume with the shape and atoms relaxed, at 0 K", "program": "dft", "known_error": "In our tests of r²SCAN on nine mostly stiff crystals without moments, the gap's dE/d ln V was on average 1.0 eV from the measured one and its dE/dP 7 meV per GPa, though a soft crystal's error per GPa can be many times that."}, "notes": ["The remaining notes are on the crystal's structure and ground state.", "In a wide-gap oxide of Ti, V, Nb, Ta, Mo or W, the gap in r²SCAN is typically 0 to 15% below the measured edge of absorption, by our tests."], "caution": "Some of these results are doubtful; see the notes after them.", "values": {"gap_slope_with_pressure_meV_per_GPa": null, "gap_slope_with_log_volume_eV": null, "least_direct_gap_slope_with_log_volume_eV": -1.61, "hydrostatic_bulk_modulus_GPa": 77.5}, "structure": {"cell": {"a": 10.414, "b": 4.339, "c": 6.45, "beta": 124.41}, "sites": [["Ca", "4c", 0.1963, 0, 0.7431], ["Mo", "2a", 0, 0.0648, 0], ["O", "2a", 0, 0.4727, 0], ["O", "4c", 0.0454, 0.9758, 0.318], ["O", "4c", 0.2134, 0.9985, 0.1276]], "relaxed_in": "r²SCAN", "starting_structure": "a calculated one from the Alexandria database"}, "ground_state": {"method": "r²SCAN", "program": "dft", "energy_above_hull_meV_per_atom": 71, "band_gap_eV": 3.32, "magnetic_order": "none"}, "notes_on_the_results": {"notes": ["With 2% less and more volume (steps of 0.02 in ln V), and the shape and atoms relaxed, the pressure changes by +1.62 and −1.48 GPa, which is a bulk modulus of 77.5 GPa. Each 1% of volume changes a by 0.35%, b by 0.49% and c by 0.18%, and the angles too.", "The r²SCAN gap changes by −15 meV when squeezed and by +7 meV when stretched. Those make no single slope. The squeezed side alone gives a dE/d ln V of 0.77 eV and the stretched side 0.33, and neither counts as a result.", "The least direct gap changes by +33 meV when squeezed and by −32 meV when stretched, so its dE/d ln V is −1.61 eV and its dE/dP is 20.8 meV per GPa."]}, "run_times": {"this_property": ["r²SCAN relaxation in a fixed cell, 9 runs (8 atoms, 360 k-points): from 8 s (1 step) to 22 s (5 steps) on 16 vCPUs (AMD EPYC), summing to 2.4 min.", "r²SCAN single point with band energies, 3 runs (8 atoms, 72 k-points, bands at 85 k-points): 11 to 17 s each on 4 vCPUs (AMD EPYC), summing to 40 s.", "Together these used 41 vCPU-minutes."]}}